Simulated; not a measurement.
{"formula": "K2B2Se3O10", "space_group": "Pnma", "property": "orbital make-up of the electronic states", "method": {"name": "r²SCAN, with Löwdin's projections of the states", "program": "our DFT code", "known_error": "In our tests on 61 crystals, our DFT code and VASP agreed within 0.05 eV on a centre and 1 point on a share nine times in ten, but another choice of orbitals often changes a share by 10 to 60% of itself, and typically moves a centre by 0.1 eV, or by 0.3 for an early metal's d and 0.7 for a metal's p."}, "notes": ["Our DFT code projects the states on free atoms' orbitals, made orthogonal by Löwdin's method, and our own script averages over energy, so counts and shares are approximate.", "A shell's centre is the mean energy of the middle 80% of its filled states, over all its element's atoms, and its marks are the means around their 10% and 90% points. Its count includes its share of the bonds, so a formally empty shell has one too.", "What a shell has below the lowest energy that is counted, as in the 2s bands of N, O and F, is left out, so its count can be short.", "Energies are from the valence-band top, and states are counted down to −12 eV, or −17 for K 3p. A shell may have gaps between its marks, so its centre is a mean and needn't be a level. Weight in a distant band can pull a mark far out, and the centre too.", "The shares of the highest filled and the lowest empty state are means over any states that are degenerate with them. Those within 0.3 eV can differ, since a flatter band nearby can outweigh that state.", "The rest of the states lies in shells that aren't named, such as most elements' outer s, or in no orbital, as between the atoms. Most metals' empty p shells aren't projected on, so their neighbours' counts and shares take in part of that weight.", "These states are calculated without spin–orbit coupling, which would split Se 4p.", "The remaining notes are on the crystal's structure and ground state.", "The gap in r²SCAN is typically 20 to 30% too narrow, by our tests."], "values": {"filled_shells": {"K 3p": {"electrons_per_atom": 6.0, "centre_eV": -10.9, "lower_mark_eV": -11.1, "upper_mark_eV": -10.7}, "B 2p": {"electrons_per_atom": 1.1, "centre_eV": -5.75, "lower_mark_eV": -9.2, "upper_mark_eV": -2.6}, "Se 4p": {"electrons_per_atom": 2.2, "centre_eV": -4.66, "lower_mark_eV": -7.5, "upper_mark_eV": -1.2}, "O 2p": {"electrons_per_atom": 4.9, "centre_eV": -2.7, "lower_mark_eV": -7.2, "upper_mark_eV": -0.5}}, "shares_within_0.3_eV_of_the_valence_band_top_percent": {"O 2p": 79, "Se 4p": 9, "the rest": 12}, "shares_within_0.3_eV_of_the_conduction_band_bottom_percent": {"Se 4p": 53, "O 2p": 26, "B 2p": 1, "the rest": 20}, "shares_of_the_highest_filled_state_percent": {"O 2p": 77, "Se 4p": 10, "the rest": 12}, "shares_of_the_lowest_empty_state_percent": {"Se 4p": 54, "O 2p": 26, "B 2p": 1, "the rest": 20}}, "structure": {"cell": {"a": 14.445, "b": 15.657, "c": 4.702}, "sites": [["K", "8d", 0.1365, 0.0514, 0.2384], ["B", "8d", 0.012, 0.6678, 0.2759], ["Se", "4c", 0.1637, 0.25, 0.7467], ["Se", "8d", 0.1153, 0.6385, 0.7767], ["O", "4c", 0.1821, 0.25, 0.4031], ["O", "4c", 0.4469, 0.25, 0.7527], ["O", "8d", 0.0155, 0.6293, 0.5657], ["O", "8d", 0.0609, 0.6047, 0.0898], ["O", "8d", 0.0879, 0.164, 0.8064], ["O", "8d", 0.1748, 0.5518, 0.7061]], "relaxed_in": "r²SCAN", "starting_structure": "a calculated one from the Materials Project"}, "ground_state": {"method": "r²SCAN", "program": "our DFT code", "energy_above_hull_meV_per_atom": 0, "magnetic_order": "none"}, "notes_on_the_results": {"notes": ["The highest energy at which K 3p holds most of the states is −10.66 eV, with no empty range between that and the next filled states."]}, "run_times": {"this_property": ["Our DFT code, r²SCAN single point with density of states (68 atoms, 54 k-points, 192-point k-mesh for the density of states): 8.1 min on 16 vCPUs (Intel Xeon)."]}}